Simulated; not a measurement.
{"formula": "Ag3BiO3", "space_group": "I4_1", "property": "point defect", "of": {"defect": "Bi on Ag's site", "site": ["Ag", "8b", 0.0263, 0.5886, 0.1168]}, "method": {"name": "HSE06 supercell at one k-point, with the atoms held where r²SCAN left them after a search in PBEsol, and corrected for its size", "program": "VASP 6.6.1, with our DFT code for the band gap and the permittivities, and pydefect 0.10.1 for the correction"}, "notes": ["Only the nearest neighbours are listed, so longer bonds may be left out.", "In such a compound of Bi, HSE06's gap may be too wide as well as too narrow, and the levels' depths err with it.", "The remaining notes are on the crystal's structure and ground state.", "r²SCAN puts Cu's and Ag's filled d levels too high, so such a compound's gap is typically 0.8 to 1.5 eV too narrow, and can close."], "structure": {"cell": {"a": 14.276, "c": 8.783}, "sites": [["Ag", "8b", 0.0001, 0.2295, 0], ["Ag", "8b", 0.0263, 0.5886, 0.1168], ["Ag", "8b", 0.054, 0.4095, 0.7849], ["Ag", "8b", 0.0595, 0.9169, 0.2253], ["Ag", "8b", 0.1449, 0.1965, 0.7666], ["Ag", "8b", 0.1492, 0.7158, 0.2464], ["Bi", "8b", 0.0986, 0.7783, 0.6299], ["Bi", "8b", 0.0994, 0.2716, 0.3777], ["O", "8b", 0.0376, 0.9075, 0.6637], ["O", "8b", 0.0354, 0.3994, 0.3377], ["O", "8b", 0.0443, 0.2822, 0.6525], ["O", "8b", 0.0429, 0.7945, 0.3617], ["O", "8b", 0.1254, 0.245, 0.1317], ["O", "8b", 0.1277, 0.7558, 0.8762]], "relaxed_in": "r²SCAN", "starting_structure": "a measured one from the Crystallography Open Database"}, "values": {"host_band_gap_eV": 2.62, "stable_charges": [2, 0, -2], "further_charges_may_be_stable": true, "transition_levels": [{"charges": "+2/0", "above_valence_band_eV": 1.71, "below_conduction_band_eV": 0.9}, {"charges": "0/-2", "above_valence_band_eV": 1.79, "below_conduction_band_eV": 0.83}]}, "ground_state": {"method": "r²SCAN", "program": "our DFT code", "energy_above_hull_meV_per_atom": 3, "magnetic_order": "none"}, "notes_on_the_results": {"notes": ["Charges from +4 to −2 were calculated, in a supercell of 112 atoms whose images lie 11.0 Å apart. There, at one mean-value k-point, away from Γ, VASP relaxed 31 defect structures with PBEsol, and then, with r²SCAN, the best at each charge that the defect held. A relaxation stops, often at its first step in the second functional, once it is predicted to gain under 4 meV more in the first or 8 meV in the second, and that gain is counted. One that runs out of steps may have up to 50 meV left. The size correction (after Kumagai and Oba) uses a static permittivity of 15.0 to 17.0 by axis. Of three sites it is on the one that is lowest at a charge of +4, by 0.35 and 0.47 eV in PBEsol. Its other charges were started only there, and on another site its levels may differ. Of the six sites that Ag has, only three were calculated.", "VASP then ran HSE06 on five of the defect's structures and on the perfect cell, with the atoms held. Those are the states that were stable in r²SCAN or might become so, and the hybrid hasn't tested any other charge. The valence-band top is the perfect cell's highest level, moved by r²SCAN's step from its k-point to the true top, and the gap of 2.6 eV is HSE06's by our DFT code. These values leave out spin–orbit coupling, which narrows the ground state's gap by 0.08 eV.", "As the Fermi level rises through the gap, the defect's charge goes from +2 to 0, then −2. (+2/0) lies 1.71 eV above the valence-band top and 0.90 eV below the conduction-band bottom. It takes more than one electron at once, but there the charge +1 lies 0.09 eV higher, so near that a negative U isn't shown. (0/−2) lies 1.79 eV above the valence-band top and 0.83 eV below the conduction-band bottom. It takes more than one electron at once, but there the charge −1 lies 0.01 eV higher, so near that a negative U isn't shown.", "Counting from the valence-band top, the study from r²SCAN's energies, in the same gap, has (+2/0) at 1.74 eV; (0/−1) at 1.84 eV; (−1/−2) at 1.88 eV.", "At a charge of +2, it has 4 O at 2.18 to 2.39 Å, where Ag had 2 O at 2.14 Å, and lies 0.9 Å off the site, and one O atom has moved 1.1 Å towards the defect's site. At a charge of 0, it has 3 O at 2.31 to 2.46 Å and 1 Ag at 2.75 Å, where Ag had 2 O at 2.14 Å and 1 Ag at 2.77 Å, and lies 0.9 Å off the site, and one Ag atom has moved 1.1 Å away from the defect's site. At a charge of −2, it has 2 O at 2.35 to 2.42 Å and 3 Ag at 2.77 to 2.83 Å, where Ag had 2 O at 2.14 Å and 2 Ag at 2.64 to 2.77 Å, and lies 0.3 Å off the site, and one O atom has moved 1.2 Å away from the defect's site."], "on_the_method": {"known_error": "This sort of defect wasn't checked systematically, but donors' levels deeper than 0.1 eV were 0.3 eV from measured ones on average, and anion vacancies' 0.5 eV."}}, "run_times": {"this_property": ["Our DFT code, HSE06 single point with band energies (56 atoms, 2×2×2 k-mesh, bands at 2 k-points): 8.8 min on 32 vCPUs (Intel Xeon).", "Our DFT code, r²SCAN single point with band energies (56 atoms, 24 k-points, bands at 4 k-points): 39 s on 16 vCPUs (Intel Xeon).", "Our DFT code, r²SCAN DFPT Γ-point phonons, permittivity and Born charges with their ground state (56 atoms, 3×3×3 k-mesh, further k-points of its own for the field's response): 21 min on 16 vCPUs (Intel Xeon).", "pydefect, finite-size charge corrections, 31 runs: 2 to 3 s each on 4 vCPUs (AMD EPYC), summing to 66 s.", "Its runs, timed or not, include those on the perfect crystal, and the semilocal search for the defect's structures."]}}